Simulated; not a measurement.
{"material": "amorphous Si₆₃Al₂₁P₁₆ oxide", "family": "silicate glasses and oxynitrides", "design": {"base": "Si", "second": "P", "second_percent": 16, "third": "Al", "third_percent": 21, "fourth": null, "fourth_percent": 0, "nitrogen": 0}, "nominal_atomic_percent": {"Al": 7.06, "O": 66.39, "P": 5.38, "Si": 21.18}, "method": "One cell of this glass, which learned potentials quenched from the melt and DFT then relaxed. One cell's values scatter about the glass's. Springs kept the hot anions from pairing. So fast a quench leaves more disorder than a real glass has, and the composition may really crystallise or unmix. VASP then calculated the cells in r²SCAN+rVV10 at one k-point, without spin. A cell counts as relaxed if no force is over 0.15 eV/Å. A learned potential proposes how the ions follow a strain or a field, and directions in which it slides are pinned. That can leave one cell's modulus a fifth too high. The moduli are Voigt's averages, an upper bound. Neighbours are counted within 1.32 times the cation's usual distance to its three nearest anions, and their means are over the cations. The mean bond length averages each kind of bond's median. The formation energy is from the elements' crystals and molecules, whose runs had their own cutoff and k-meshes, with no correction. The electrons' responses are plain r²SCAN's. The spectrum is of independent electrons on a finer mesh, with the empty bands raised by HSE06's shift. Tauc's line is fitted where α is 30,000 to 200,000 per cm, and no gap is given where it ends well below the cells' lowest transitions. The index is at 633 nm, from ε∞ in a finite field, with that spectrum's dispersion.", "check_against_measurements": {"summary": "Against measurements on dense films and bulk glasses of oxides and oxynitrides, this method's mean error, and its root-mean-square error in a change, were: density 1% low and 5% (45 cases); Young's modulus 18% low and 21% (29 cases); index 1% high and 3% (34 cases); dielectric constant κ 3% low and 37% (76 cases); Tauc gap 13% low and 23% (31 cases, and 1 with no value). Over amorphous materials of all sorts, they were 1% high and 2% for 50 bond lengths, and 1% high and 13% for 53 coordination numbers. No formation energy or thermal conductivity was compared.", "properties": {"density": {"bar": "met", "least_change_taken_as_resolved": "12%"}, "Young's modulus": {"bar": "missed, with an error in a change of 21% (23% among films), against a bar of 11% and 64% for predicting no change", "least_change_taken_as_resolved": "26%"}, "refractive index": {"bar": "missed, with an error in a change of 4.1% among films, against a bar of 3.5% and 19% for predicting no change", "least_change_taken_as_resolved": "7%"}, "dielectric constant κ": {"bar": "missed, with an error in a change of 37% (45% among films), against a bar of 15% and 90% for predicting no change", "least_change_taken_as_resolved": "57%"}, "Tauc gap": {"bar": "missed, with an error in a change of 23%, against a bar of 9% and 39% for predicting no change", "least_change_taken_as_resolved": "26%"}, "mean bond length": {"bar": "missed, with an error in a change of 2.7% among films, against a bar of 2% and 22% for predicting no change", "least_change_taken_as_resolved": "4%"}, "mean coordination number": {"bar": "missed, with an error in a change of 13% (15% among films), against a bar of 10% and 69% for predicting no change", "least_change_taken_as_resolved": "17%"}}}, "atoms_in_the_cell": {"Al": 6, "O": 64, "P": 6, "Si": 20}, "density_g_per_cm3": 2.276, "youngs_modulus_gpa": 52.685, "mean_coordination": 4.0, "mean_bond_length_angstrom": 1.627, "formation_energy_ev_per_atom": -2.845, "static_dielectric_constant": 3.966, "refractive_index": 1.475, "tauc_gap_ev": 7.137, "bulk_modulus_gpa": 24.386, "shear_modulus_gpa": 23.109, "electronic_dielectric_constant": 2.152, "hse06_gap_between_levels_at_gamma_ev": 5.716, "failures": [], "structure_from_the_learned_potential": {"cubic_cell_side_angstrom": 11.203, "positions_angstrom": {"Al": [[3.282, 1.734, 5.625], [4.014, 8.458, 0.381], [6.243, 3.87, 10.45], [5.403, 4.784, 3.273], [3.191, 6.128, 8.292], [5.875, 10.623, 2.592]], "O": [[9.241, 4.22, 8.66], [1.144, 3.258, 10.843], [6.791, 0.84, 3.266], [8.883, 10.801, 3.96], [6.679, 4.282, 8.65], [7.099, 0.054, 10.321], [2.49, 8.739, 10.814], [4.97, 1.257, 5.492], [5.164, 10.231, 4.291], [4.65, 0.497, 9.744], [8.733, 4.68, 4.102], [7.4, 2.696, 10.907], [1.463, 2.517, 2.112], [4.868, 10.379, 6.863], [9.654, 8.547, 2.66], [5.294, 0.058, 1.132], [2.529, 0.875, 4.259], [7.068, 0.023, 5.64], [10.635, 5.678, 6.987], [10.025, 2.147, 1.806], [0.787, 10.427, 5.131], [2.644, 4.917, 9.381], [2.263, 7.543, 8.418], [7.247, 9.02, 7.467], [7.929, 3.681, 6.424], [9.979, 7.749, 0.134], [11.062, 3.927, 3.57], [10.896, 6.112, 9.523], [0.543, 3.768, 8.368], [7.893, 1.915, 8.475], [2.753, 10.05, 8.585], [4.455, 6.788, 0.618], [3.055, 1.514, 0.287], [1.353, 10.473, 2.724], [2.764, 0.563, 6.852], [7.222, 9.55, 2.344], [4.848, 4.443, 1.589], [6.201, 6.202, 2.418], [9.442, 1.169, 10.494], [4.907, 6.351, 8.637], [9.084, 7.707, 6.327], [9.041, 7.828, 8.835], [8.468, 1.986, 4.682], [0.519, 0.767, 0.42], [4.758, 3.122, 10.209], [5.39, 4.914, 6.469], [3.214, 3.369, 5.855], [1.92, 8.295, 4.045], [0.419, 8.092, 6.268], [0.261, 8.796, 9.407], [6.454, 5.45, 11.156], [2.823, 9.284, 6.234], [7.367, 6.464, 7.539], [4.077, 5.242, 4.233], [6.405, 3.63, 4.114], [10.646, 6.423, 4.546], [0.101, 1.212, 3.862], [10.196, 6.018, 2.119], [3.455, 8.976, 1.998], [5.278, 9.268, 10.718], [2.936, 5.831, 6.596], [9.47, 10.809, 1.4], [0.843, 8.013, 1.746], [2.666, 2.238, 9.014]], "P": [[5.482, 11.043, 5.532], [1.228, 0.166, 3.97], [8.103, 7.851, 7.568], [3.265, 10.397, 7.205], [5.486, 5.787, 1.104], [7.823, 0.646, 4.336]], "Si": [[5.585, 10.832, 10.793], [7.807, 3.571, 4.82], [3.861, 4.853, 5.762], [7.995, 3.457, 8.013], [0.029, 2.533, 2.818], [8.76, 9.872, 2.501], [10.378, 7.633, 9.774], [10.136, 5.262, 3.553], [1.576, 2.012, 0.57], [10.66, 4.941, 8.42], [1.46, 8.923, 5.42], [10.135, 0.907, 0.703], [1.909, 8.723, 9.363], [5.992, 5.592, 7.799], [10.501, 6.946, 6.048], [10.485, 7.561, 1.657], [1.807, 3.588, 9.376], [1.969, 8.877, 2.523], [3.841, 1.848, 10.095], [7.898, 1.433, 10.068]]}}, "structure_relaxed_by_dft": {"cubic_cell_side_angstrom": 11.215, "positions_angstrom": {"Al": [[3.288, 1.744, 5.648], [4.017, 8.476, 0.392], [6.253, 3.873, 10.445], [5.4, 4.79, 3.284], [3.196, 6.131, 8.318], [5.871, 10.646, 2.588]], "O": [[9.249, 4.225, 8.663], [1.149, 3.225, 10.842], [6.802, 0.84, 3.257], [8.889, 10.816, 3.956], [6.689, 4.284, 8.658], [7.109, 0.061, 10.333], [2.498, 8.762, 10.832], [4.973, 1.262, 5.508], [5.159, 10.267, 4.284], [4.666, 0.497, 9.735], [8.75, 4.671, 4.098], [7.417, 2.705, 10.901], [1.464, 2.489, 2.103], [4.879, 10.383, 6.858], [9.66, 8.558, 2.664], [5.302, 0.077, 1.123], [2.507, 0.894, 4.296], [7.067, 0.021, 5.632], [10.648, 5.677, 6.993], [10.036, 2.141, 1.792], [0.78, 10.439, 5.141], [2.636, 4.926, 9.407], [2.29, 7.558, 8.44], [7.271, 9.035, 7.466], [7.934, 3.689, 6.425], [9.995, 7.77, 0.129], [11.076, 3.925, 3.555], [10.905, 6.122, 9.531], [0.545, 3.775, 8.378], [7.904, 1.916, 8.474], [2.783, 10.054, 8.596], [4.476, 6.812, 0.633], [3.052, 1.482, 0.259], [1.364, 10.498, 2.743], [2.79, 0.565, 6.875], [7.215, 9.57, 2.346], [4.812, 4.467, 1.606], [6.212, 6.189, 2.418], [9.456, 1.164, 10.498], [4.912, 6.337, 8.671], [9.089, 7.693, 6.335], [9.06, 7.841, 8.834], [8.468, 1.98, 4.686], [0.515, 0.736, 0.419], [4.764, 3.119, 10.238], [5.406, 4.936, 6.482], [3.237, 3.38, 5.886], [1.919, 8.318, 4.055], [0.419, 8.093, 6.283], [0.271, 8.808, 9.405], [6.438, 5.436, 11.182], [2.816, 9.309, 6.249], [7.377, 6.483, 7.574], [4.089, 5.265, 4.254], [6.409, 3.636, 4.112], [10.658, 6.421, 4.55], [0.09, 1.208, 3.86], [10.206, 6.028, 2.115], [3.457, 8.991, 2.006], [5.278, 9.285, 10.736], [2.947, 5.845, 6.624], [9.471, 10.814, 1.397], [0.838, 8.032, 1.757], [2.69, 2.254, 9.002]], "P": [[5.483, 11.063, 5.531], [1.22, 0.171, 3.989], [8.12, 7.865, 7.573], [3.281, 10.409, 7.216], [5.478, 5.788, 1.113], [7.826, 0.644, 4.331]], "Si": [[5.594, 10.85, 10.8], [7.815, 3.57, 4.818], [3.871, 4.868, 5.783], [8.004, 3.46, 8.013], [0.026, 2.526, 2.808], [8.76, 9.88, 2.503], [10.394, 7.65, 9.779], [10.152, 5.264, 3.548], [1.575, 1.978, 0.562], [10.67, 4.949, 8.429], [1.455, 8.933, 5.437], [10.142, 0.892, 0.698], [1.921, 8.74, 9.377], [6.005, 5.605, 7.817], [10.513, 6.945, 6.052], [10.494, 7.575, 1.657], [1.809, 3.587, 9.383], [1.966, 8.897, 2.531], [3.851, 1.843, 10.093], [7.915, 1.434, 10.068]]}}, "run_times": ["melt and quench on the learned potential PET-MAD-S 1.6 (with VASP's single points, to correct its pressure), 6 runs (96 to 98 atoms): 5,807 to 12,824 s each on 4 vCPUs (AMD EPYC).", "r²SCAN+rVV10 relaxation in VASP, 6 runs (96 to 98 atoms): 258 to 2,753 s each on 16 vCPUs (AMD EPYC, Intel Xeon).", "r²SCAN response to a field in VASP, 4 runs (96 to 98 atoms): 1,095 to 1,918 s each on 16 vCPUs (AMD EPYC, Intel Xeon).", "r²SCAN+rVV10 force constants in VASP, 4 runs (96 to 98 atoms): 519 to 702 s each on 16 vCPUs (AMD EPYC).", "r²SCAN+rVV10 elastic constants in VASP, 6 runs (96 to 98 atoms): 699 to 1,317 s each on 16 vCPUs (AMD EPYC, Intel Xeon).", "HSE06 levels in VASP, 4 runs (96 to 98 atoms): 149 to 247 s each on 16 vCPUs (AMD EPYC, Intel Xeon).", "r²SCAN optical spectrum in VASP, 4 runs (96 to 98 atoms): 398 to 688 s each on 16 vCPUs (AMD EPYC, Intel Xeon).", "r²SCAN response to a field in VASP (again, by damped steps, as the Born charges had missed their sum rule) (98 atoms): 3,136 s on 16 vCPUs (AMD EPYC)."]}